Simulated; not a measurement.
{"formula": "KBr", "space_group": "Fm-3m", "property": "the optical frequencies, with the atoms that move in each", "method": {"name": "lattice dynamics at Γ, starting from the crystal as relaxed in optB88-vdW", "program": "VASP 6.6.1", "run_in": "optB88-vdW", "as_run": ["VASP calculated the vibrations at Γ from displacements in optB88-vdW, for the relaxed crystal."], "in_general": "The harmonic frequencies at the zone centre of the primitive cell are calculated in the ground state's own method and magnetic order, for a metal or an insulator. They leave out the longitudinal shift, anharmonicity and the rest of the zone, so they can't show that a crystal is stable. Against 15 or more crystals' measurements, r²SCAN's and HSE06's highest frequency was typically 2 or 3% off, more if soft. Our DFT code gives the force constants, or VASP the forces on displaced atoms, from which our own scripts take them. The scripts impose the crystal's symmetry and the acoustic sum rule, and find the modes."}, "notes": ["VASP calculated the vibrations at Γ from displacements in optB88-vdW, for the relaxed crystal."], "structure": {"cell": {"a": 6.559}, "sites": [["K", "4a", 0, 0, 0], ["Br", "4b", 0.5, 0.5, 0.5]], "relaxed_in": "optB88-vdW", "starting_structure": "a measured one from the Crystallography Open Database"}, "values": {"lowest_optical_vibration_at_Γ_in_cm⁻¹": 122, "highest_vibration_at_Γ_without_the_longitudinal_shift_in_cm⁻¹": 122}, "notes_on_the_results": {"notes": ["Optical vibrations at Γ in cm⁻¹: 122 (×3). Its kinetic energy is 67% K and 33% Br. In a polar crystal these are the transverse frequencies.", "Each element's frequency in cm⁻¹, if one of its atoms moved in every primitive cell, all in step, with the other atoms held, as a root mean square over sites and directions: K 100 and Br 70. The root mean square of all the frequencies at Γ, with the three acoustic ones as zero, is 86 cm⁻¹."]}, "run_times": {"this_calculation": ["VASP, optB88-vdW forces in one displaced cell for Γ phonons, 2 runs (2 atoms, 5×5×5 k-mesh): 21 s to 1.9 min each on 16 vCPUs (AMD EPYC)."]}}